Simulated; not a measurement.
{"formula": "TaNbS4", "space_group": "Pm", "property": "orbital make-up of the electronic states", "method": {"name": "r²SCAN+rVV10, with Löwdin's projections of the states", "program": "our DFT code", "known_error": "In our tests on 61 crystals, our DFT code and VASP agreed within 0.05 eV on a centre and 1 point on a share nine times in ten, but another choice of orbitals often changes a share by 10 to 60% of itself, and typically moves a centre by 0.1 eV, or by 0.3 for an early metal's d and 0.7 for a metal's p."}, "notes": ["Our DFT code projects the states on free atoms' orbitals, made orthogonal by Löwdin's method, and our own script averages over energy, so counts and shares are approximate.", "A shell's centre is the mean energy of the middle 80% of its filled states, over all its element's atoms, and its marks are the means around their 10% and 90% points. Its count includes its share of the bonds, so a formally empty shell has one too.", "Energies are from the valence-band top, and states are counted down to −17 eV. A shell may have gaps between its marks, so its centre is a mean and needn't be a level. Weight in a distant band can pull a mark far out, and the centre too.", "The shares of the highest filled and the lowest empty state are means over any states that are degenerate with them. Those within 0.3 eV can differ, since a flatter band nearby can outweigh that state.", "The rest of the states lies in shells that aren't named, such as most elements' outer s, or in no orbital, as between the atoms. Most metals' empty p shells aren't projected on, so their neighbours' counts and shares take in part of that weight.", "These states are calculated without spin–orbit coupling, which would split Ta 5d.", "The remaining notes are on the crystal's structure and ground state.", "r²SCAN+rVV10 can choose the wrong magnetic order, or give one to a crystal that really has none."], "caution": "The crystal's structure or ground state is in some doubt; see the notes after the results.", "values": {"filled_shells": {"Ta 5d": {"electrons_per_atom": 3.8, "centre_eV": null, "lower_mark_eV": null, "upper_mark_eV": -0.4}, "Nb 4d": {"electrons_per_atom": 4.0, "centre_eV": null, "lower_mark_eV": null, "upper_mark_eV": -0.4}, "S 3p": {"electrons_per_atom": 4.4, "centre_eV": -3.06, "lower_mark_eV": -5.2, "upper_mark_eV": -1.2}}, "shares_within_0.3_eV_of_the_valence_band_top_percent": {"Ta 5d": 38, "Nb 4d": 32, "S 3p": 24, "the rest": 6}, "shares_within_0.3_eV_of_the_conduction_band_bottom_percent": {"Nb 4d": 41, "Ta 5d": 36, "S 3p": 18, "the rest": 5}, "shares_of_the_highest_filled_state_percent": {"Ta 5d": 40, "Nb 4d": 28, "S 3p": 26, "the rest": 6}, "shares_of_the_lowest_empty_state_percent": {"Nb 4d": 43, "Ta 5d": 35, "S 3p": 16, "the rest": 6}}, "structure": {"cell": {"a": 5.774, "b": 3.332, "c": 6.441, "beta": 107.4}, "sites": [["Ta", "1a", 0, 0, 0], ["Nb", "1b", 0.5038, 0.5, 0], ["S", "1a", 0.587, 0, 0.7445], ["S", "1a", 0.7573, 0, 0.2547], ["S", "1b", 0.0841, 0.5, 0.7475], ["S", "1b", 0.2524, 0.5, 0.2518]], "relaxed_in": "r²SCAN+rVV10", "starting_structure": "a calculated one, made by putting other elements into a structure from the Materials Project or the Crystallography Open Database and relaxing it with the learned potential PET-OMat"}, "ground_state": {"method": "r²SCAN+rVV10", "program": "our DFT code", "energy_above_hull_meV_per_atom": 0, "magnetic_order": "antiferromagnetic"}, "notes_on_the_results": {"notes": ["Part of Ta 5d lies far down, among the s bands, which pull its lower mark down to −9.7 eV, and can pull its centre too, which comes out at −3.42 eV, so neither is given as a value.", "Part of Nb 4d lies far down, among the s bands, which pull its lower mark down to −9.1 eV, and can pull its centre too, which comes out at −3.11 eV, so neither is given as a value.", "The remaining notes are on the crystal's structure and ground state.", "Calculated moments can open a gap as narrow as this crystal's in one that is really a metal, as r²SCAN's do in TaSe₂, though a real gap may also be wider."]}, "run_times": {"this_property": ["Our DFT code, r²SCAN+rVV10 single point with density of states (12 atoms, 135 k-points, 765-point k-mesh for the density of states, spin-polarised): 64 s on 16 vCPUs (AMD EPYC)."]}}